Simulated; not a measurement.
{"formula": "CaAgF3", "space_group": "Pnma", "property": "lattice thermal conductivity", "of": {"temperature_K": 600}, "method": {"name": "the phonons' Boltzmann equation with three-phonon, four-phonon and isotope scattering, and wave-like tunnelling between branches, on forces from r²SCAN", "program": "The DFT code, phono3py 4.13 and FourPhonon 1.3, with our own scripts for the force constants", "known_error": "In our tests near 300 K, some in PBEsol, crystals that were too anharmonic for this method or had imaginary modes came out at 0.3 to 4 times the measured value."}, "notes": ["The crystal is taken as perfectly ordered, and any mixing of its elements on one kind of site, as in a solid solution, would usually lower the conductivity, and greatly if their masses differ widely.", "An element's sites are numbered in the order in which the structure lists them.", "Wavevectors q are in the reciprocal axes of the conventional cell.", "The remaining notes are on the crystal's structure and ground state.", "r²SCAN puts Cu's and Ag's filled d levels too high, so such a compound's gap is typically 1 to 2 eV too narrow, and can close."], "caution": "Some of these results are doubtful; see the notes after them.", "values": {"conductivity_W_per_m_K": null}, "structure": {"cell": {"a": 6.073, "b": 8.446, "c": 5.868}, "sites": [["Ag", "4c", 0.0586, 0.25, 0.4802], ["Ca", "4a", 0, 0, 0], ["F", "4c", 0.437, 0.25, 0.6233], ["F", "8d", 0.1949, 0.5675, 0.6907]], "relaxed_in": "r²SCAN", "starting_structure": "a calculated one from the Alexandria database"}, "ground_state": {"method": "r²SCAN", "program": "dft", "energy_above_hull_meV_per_atom": 69, "magnetic_order": "none"}, "notes_on_the_results": {"notes": ["The conductivity isn't settled, since in displacements as large as thermal motion's at 600 K the cubic forces are 41.8% of the harmonic ones, and we trust force constants of the lattice at rest only up to 30%. The fitted force constants give no imaginary phonon.", "Its phonons' widths are on average 54.2% of their frequencies, counting none as over 100%, where we trust this perturbation theory only up to 8%. Without four-phonon scattering, whose calculated rates are unsure once they are so high, the mean width would be 25.4%. The solution itself came to 0.73 W/(m K), as a mean over directions. That and the figures below may be far off, and count as no values. In our tests, crystals that were too anharmonic mostly came out at 0.4 to 0.9 times their measured conductivities, but CuI at 4 times. The force constants were fitted to the forces in 70 randomly displaced supercells, with Born charges found by perturbation theory with r²SCAN.", "By direction, the solution came to 0.72 W/(m K) along a, 0.74 along b and 0.73 along c.", "The heat capacity is 2.68 MJ/(m³ K). In displacements as large as classical thermal motion's, the cubic forces are 42% of the harmonic ones. The strongest bonds set that figure, which says little of a loosely held atom. Over all the modes, most of which carry little heat, the phonons' widths are on average 54.2% of their frequencies, and would be 25.4% without four-phonon scattering. Four-phonon collisions make 47% of the scattering of those that carry the heat.", "Half of the heat is carried by phonons below 225 cm⁻¹, and nine tenths below 374, in a spectrum that reaches 474. Half is carried by free paths of over 0.21 nm, in modes that hold 7.8% of the heat capacity. Half is carried by phonons that are faster than 1.9 km/s, and half by those that live longer than 0.10 ps. These medians follow whichever modes still carry the heat, so more scattering can raise them.", "By frequency, in steps of 50 cm⁻¹ from zero, the shares of the heat are 21, 3, 14, 10, 8, 15, 16, 7 and 7%, with 1% above 450. By branch, counted from the lowest at each wavevector, the first 6 carry 9, 8, 2, 0, 1 and 0%, and the other 54 together 79%.", "These are the 8 modes with the largest shares of the heat on this mesh of 315 wavevectors, each with its number of equivalent wavevectors, its frequency, speed and lifetime, and their joint share: branch 1 at q = (0, 1/5, 0), ×2, 14 cm⁻¹, 1.7 km/s, 7.2 ps, 2.8%; branch 2 at q = (0, 1/5, 0), ×2, 16 cm⁻¹, 2.0 km/s, 4.8 ps, 2.6%; branch 2 at q = (1/7, 0, 0), ×2, 19 cm⁻¹, 2.2 km/s, 2.2 ps, 1.4%; branch 1 at q = (0, 0, 1/9), ×2, 10 cm⁻¹, 1.6 km/s, 5.4 ps, 1.3%; branch 1 at q = (0, 1/5, 1/9), ×4, 21 cm⁻¹, 1.8 km/s, 1.8 ps, 1.2%; branch 2 at q = (0, 0, 1/9), ×2, 16 cm⁻¹, 2.3 km/s, 2.1 ps, 1.1%; branch 3 at q = (1/7, 0, 0), ×2, 38 cm⁻¹, 4.3 km/s, 0.39 ps, 1.0%; branch 1 at q = (1/7, 0, 0), ×2, 16 cm⁻¹, 1.9 km/s, 1.8 ps, 0.9%. The modes nearest Γ also stand for the longer waves that the mesh misses, so their shares, and those of the lowest frequencies, depend on the mesh. The four-phonon rates are sampled at random, so the lifetime and share of a mode that is scattered mostly that way can be far off.", "It would be 27% higher without four-phonon scattering, the same with one isotope of each element, and the same by relaxation times, which treat every collision as resisting the flow. Tunnelling between modes gives 82% of it, or 0.60 W/(m K), which is left out of the shares of the heat above. In grains of 100 nm, whose walls scatter every phonon, it is 0.73 W/(m K), or 100% as much. That includes 0.60 W/(m K) of tunnelling, which was calculated again with the walls' scattering added to the modes' widths. Of the heat in those grains, tunnelling aside, half is carried below 228 cm⁻¹ and nine tenths below 374, and the lowest three branches carry 19%. Tunnelling isn't calculated again for the mean values without four-phonon scattering and with one isotope of each element, but is held at 0.60 W/(m K).", "By the fitted force constants, the lowest optical mode at Γ is 31 cm⁻¹, with 78% of its kinetic energy on F (77% on F2) and 12% on Ag; and the lowest mode of the waves that double the cell, at q = (1/2, 0, 1/2), is 28 cm⁻¹, moving the atoms mostly along b, with 65% of its kinetic energy on Ag and 28% on F (26% on F2). Under 40 cm⁻¹ the fit can be off by tens of cm⁻¹, and can hide a weak instability. A mode can be low because its atoms are heavy, so these shares needn't show which atom is held most loosely.", "At 600 K its phonons are strongly damped. Heat then also shifts their frequencies, which is left out, and can change the value by a third or more.", "A separate calculation of its harmonic spectrum, by frozen waves, found no imaginary mode at its own wavevectors.", "The remaining notes are on the crystal's structure and ground state.", "Only estimates put some other structures of this formula higher, so one may still be lower. They rest partly on a stored DFT result in the DFT code's r²SCAN+rVV10, shifted by a fit to the scale of the DFT code's r²SCAN, and partly on a structure that a learned potential relaxed, and DFT didn't."]}, "run_times": {"this_property": ["Drawing of randomly displaced supercells: 3 s on 4 vCPUs (Intel Xeon).", "r²SCAN single point, 58 runs: from 7 s (80 atoms, 3 k-points) to 24 s (100 atoms, 6 k-points) on 16 vCPUs (AMD EPYC), summing to 13 min.", "r²SCAN single point, 16 runs: from 16 s to 26 s (both of those: 60 atoms, 4 k-points) on 4 vCPUs (AMD EPYC), summing to 5.2 min.", "r²SCAN DFPT permittivity and Born charges with their ground state (20 atoms, 72 k-points, further k-points of its own for the field's response): 34 s on 16 vCPUs (AMD EPYC).", "phono3py and FourPhonon, phonon Boltzmann transport with three-phonon scattering and randomly sampled four-phonon processes, after a fit of force constants to given forces (20 atoms, 315 three-phonon q-points): 4.6 min on 16 vCPUs (Intel Xeon).", "Together these used 5.2 vCPU-hours."]}}